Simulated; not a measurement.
{"formula": "SrY2O4", "space_group": "Cmcm", "property": "point defect", "of": {"defect": "O vacancy", "site": ["O", "4c", 0, 0.4545, 0.25]}, "method": {"name": "r²SCAN supercell at one k-point, searched from several starting structures in PBEsol, corrected for its size, and set against HSE06's band edges", "program": "VASP 6.6.1, with our DFT code for the band edges and the permittivity, and pydefect 0.10.1 for the correction", "known_error": "Seven anion vacancies' levels were 0.6 eV from measured ones on average; formation energies were 0.5 eV off for Schottky and Frenkel pairs, nearly all in halides, and a like calculation of neutral oxygen vacancies was 0.8 eV off."}, "notes": ["The remaining notes are on the crystal's structure and ground state.", "The gap in r²SCAN is typically 20 to 30% too narrow, by our tests."], "caution": "Some of these results are doubtful; see the notes after them.", "structure": {"cell": {"a": 3.363, "b": 11.15, "c": 11.096}, "sites": [["Sr", "4c", 0, 0.1128, 0.25], ["Y", "8f", 0, 0.3669, 0.0727], ["O", "4a", 0, 0, 0], ["O", "4c", 0, 0.4545, 0.25], ["O", "8f", 0, 0.2645, 0.6087]], "relaxed_in": "r²SCAN", "starting_structure": "a calculated one from the Alexandria database"}, "values": {"host_band_gap_eV": 4.7, "stable_charges": [2, 1, 0], "further_charges_may_be_stable": true, "transition_levels": [{"charges": "+2/+1", "above_valence_band_eV": 2.93, "below_conduction_band_eV": 1.76}, {"charges": "+1/0", "above_valence_band_eV": 4.51, "below_conduction_band_eV": 0.19}], "formation_energy_with_fermi_level_at_valence_band_top_eV": {"+2": -6.18, "+1": -3.24, "0": 1.27}, "formation_energy_with_fermi_level_in_mid_gap_eV": -1.48, "growth_for_these_energies": {"favours_the_defect": "most", "chemical_potentials_from_elements_at_0_K_eV": {"O": -5.95}, "in_equilibrium_with": ["the phases into which the crystal would decompose, in its place", "elemental Sr", "solid SrO from the Materials Project"]}, "opposite_growth": {"chemical_potentials_from_elements_at_0_K_eV": {"O": -1.1}, "in_equilibrium_with": ["the phases into which the crystal would decompose, in its place", "O₂ gas at 1000 K and 1 bar"], "adds_to_formation_energy_eV": 4.85}, "unpaired_electrons": {"+2": 0, "+1": 1, "0": 0}, "capture_of_a_carrier": {"charge_before": 1, "captures": "hole", "zero_phonon_line_eV": 2.93, "relaxation_energy_eV": 0.8, "mean_phonon_energy_meV": 47, "huang_rhys_factor": 17.0, "classical_barrier_to_nonradiative_capture_eV": 1.43, "emission_peak_if_radiative_eV": 2.14, "emission_width_at_300_K_eV": 0.54}}, "ground_state": {"method": "r²SCAN", "program": "our DFT code", "energy_above_hull_meV_per_atom": 32, "magnetic_order": "none"}, "notes_on_the_results": {"notes": ["Charges from +2 to 0 were calculated, in a supercell of 70 atoms whose images lie 10.1 Å apart. There, at one mean-value k-point, away from Γ, VASP relaxed seven defect structures with PBEsol, and then, with r²SCAN, the best at each charge that the defect held. A relaxation stops, often at its first step in the second functional, once it is predicted to gain under 4 meV more in the first or 8 meV in the second, and that gain is counted. One that runs out of steps may have up to 50 meV left. The size correction (after Kumagai and Oba) uses a static permittivity of 16.2 to 19.2 by axis. Of three sites it is on the one that is lowest at a charge of +2, by 0.32 and 1.15 eV in PBEsol. Its other charges were started only there, and on another site its levels may differ.", "Aligned by the mean electrostatic potential, HSE06's valence-band top lies 0.76 eV below r²SCAN's, and its conduction-band bottom 0.26 eV above r²SCAN's, whose gap is 3.68 eV with the supercell's settings. Unless it is said below, a deep level stays put while those edges move, so its depth changes by that edge's shift.", "At a charge of +2, its 2 nearest Y (at first 2.20 Å away) move about 0.25 Å outwards, and its 2 nearest Sr (at first 2.44 Å away) move about 0.15 Å outwards. At a charge of +1, with one unpaired electron and 55% of the atoms' spin on two Y, its 2 nearest Y (at first 2.20 Å away) move about 0.15 Å outwards, and its 2 nearest Sr (at first 2.44 Å away) move about 0.1 Å outwards. At a charge of 0, its 2 nearest Y (at first 2.20 Å away) move about 0.05 Å outwards, and its 2 nearest Sr (at first 2.44 Å away) move about 0.05 Å outwards.", "These energies put the crystal 22 meV per atom above its competing phases of other formulas, which is within the functional's error, so it is taken as level with them, which narrows the chemical potentials' range or fixes them.", "At a charge of +1 the defect can capture a hole from the valence-band top, which frees 2.93 eV. The atoms then move, by 2.2 amu^½ Å in mass-weighted distance, and give 0.80 eV to phonons, so the emission peaks at 2.14 eV. Of that relaxation, 0.35 eV is the correction for the cell's size, mostly for the ions' polarisation beyond it. The motion and its forces are only those within the cell. By the forces that set off that motion, the phonons' mean energy is 47 meV, and so the Huang–Rhys factor is 17. That makes the band 0.46 eV wide at half its height in the cold, and 0.54 eV at 300 K. The two states' parabolas cross 1.4 eV up, which is the classical barrier to capture without light. Any error in HSE06's gap passes into these energies. Stiff modes rule the phonons' mean energy, so the Huang–Rhys factor is a lower bound. The hole is taken from its band's edge, though by this method it first traps itself in this crystal, by 0.62 eV, which would lower the zero-phonon line by as much. In our tests in GaN, this method's emission peaks were 0.15 to 0.9 eV too low.", "No run was made at a negative charge, since the search stops where PBEsol shows no level of the defect's own for more electrons, so such a state isn't ruled out.", "O₂ is taken as no richer than at 1000 K and 1 bar, and all else is at 0 K. With the Fermi level less than 3.24 eV above the valence-band top its energy is below zero, so it would form until it had pushed the Fermi level back.", "HSE06 often makes so wide a gap too narrow, by a few tenths of an eV or, in the widest, by over 2 eV, so levels may lie further from one edge or both than is given, and one just inside the true gap may be missed. The edges' error also passes into the formation energies of charged states, and of those with a shallow or localised carrier.", "The remaining notes are on the crystal's structure and ground state.", "The crystal lies 32 meV per atom above another structure of this formula, a measured one (COD 2002282) in space group Pnma."]}, "run_times": {"this_property": ["Our DFT code, r²SCAN single point (14 atoms, 48 k-points): 9 s on 4 vCPUs (AMD EPYC).", "Our DFT code, HSE06 single point with band energies (14 atoms, 24 k-points, bands at 1 k-point): 30 s on 16 vCPUs (AMD EPYC).", "Our DFT code, r²SCAN single point with band energies (14 atoms, 96 k-points, bands at 4 k-points): 13 s on 4 vCPUs (AMD EPYC).", "Our DFT code, r²SCAN DFPT Γ-point phonons, permittivity and Born charges with their ground state (14 atoms, 48 k-points, further k-points of its own for the field's response): 28 s on 16 vCPUs (AMD EPYC).", "pydefect, finite-size charge corrections, 9 runs: 1 to 3 s each on 4 vCPUs (AMD EPYC), summing to 20 s.", "Its runs, timed or not, include those on the perfect crystal, and any on an element, but not those behind its hull of competing phases."]}}